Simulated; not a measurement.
{"material": "amorphous Nb₂₇Te₇₃ oxide", "nominal_atomic_percent": {"Nb": 8.61, "O": 68.1, "Te": 23.29}, "how_its_cells_were_made": "The learned potential PET-MAD-S 1.6 cooled 6 melts of about 98 atoms (starting temperature 3200 to 3600 K) at 70 to 79 K/ps, with its pressure corrected to DFT's, to 45% of their starting temperature, and then to 300 K in a few ps. VASP, in r²SCAN+rVV10 without spin, then relaxed each glass's atoms and volume at 0 K. Springs kept the hot anions from pairing. So fast a quench leaves more disorder than a real glass has, and the composition may really crystallise or unmix.", "cell": "Number 3 of 6. One cell's values scatter about the glass's.", "atoms_in_the_cell": {"Nb": 10, "O": 71, "Te": 23}, "structure": {"method": "A learned potential's quench, last relaxed in r²SCAN+rVV10 by our DFT code.", "cubic_cell_side_angstrom": 11.533, "positions_angstrom": {"Nb": [[10.02, 8.76, 6.62], [7.91, 1.68, 3.97], [3.75, 3.58, 1.06], [5.63, 2.7, 5.79], [7.77, 5.16, 11.27], [9.27, 1.8, 0.52], [1.95, 3.51, 6.86], [5.27, 9.07, 1.85], [2.37, 5.51, 3.78], [3.33, 11.49, 5.98]], "O": [[2.92, 7.91, 8.71], [11.4, 4.82, 10.17], [0.49, 0.21, 8.15], [7.46, 2.15, 5.85], [11.24, 9.07, 2.06], [4.31, 9.66, 6.52], [6.69, 10.43, 7.65], [1.94, 4.03, 5.04], [2.17, 6.84, 2.28], [4.98, 0.95, 6.16], [0.14, 8.65, 7.51], [3.48, 0.55, 4.08], [6.89, 3.98, 9.99], [8.16, 1.17, 10.66], [5.87, 7.74, 5.25], [8.05, 3.6, 3.27], [4.93, 6.48, 7.37], [3.84, 9.49, 2.77], [9.76, 10.64, 6.92], [2.31, 5.43, 7.4], [10.62, 8.6, 10.29], [5.79, 2.44, 3.99], [1.86, 7.64, 11.24], [10.73, 2.64, 1.66], [7.78, 6.08, 4.3], [8.99, 8.14, 8.09], [11.01, 9.3, 4.82], [0.83, 4.58, 2.58], [4.89, 8.82, 11.36], [5.79, 4.77, 5.2], [3.57, 4.41, 2.78], [3.21, 2.81, 10.84], [7.75, 5.75, 1.54], [8.12, 1.35, 1.89], [6.76, 9.0, 3.04], [10.68, 1.98, 10.35], [3.56, 6.27, 4.92], [1.45, 0.81, 10.65], [8.7, 9.17, 0.6], [5.77, 10.9, 1.32], [0.79, 6.54, 4.58], [9.18, 4.23, 8.37], [1.01, 11.24, 3.14], [5.27, 4.37, 0.55], [1.92, 2.16, 2.2], [8.38, 8.92, 5.33], [9.98, 6.78, 5.93], [6.26, 11.09, 10.06], [5.08, 7.08, 1.63], [0.16, 2.53, 6.18], [5.22, 2.03, 9.25], [4.0, 0.24, 10.97], [1.44, 9.86, 9.79], [4.43, 1.81, 1.54], [1.39, 3.03, 8.78], [8.92, 10.52, 9.48], [6.42, 6.59, 10.68], [2.39, 4.99, 0.3], [9.07, 6.14, 10.37], [2.28, 1.32, 6.56], [1.94, 10.25, 5.42], [10.5, 4.42, 4.41], [6.4, 3.75, 7.46], [3.84, 11.22, 8.3], [10.31, 11.51, 0.78], [7.51, 11.38, 4.12], [8.75, 3.62, 0.22], [9.8, 1.62, 7.43], [3.83, 3.3, 6.94], [11.37, 4.6, 7.28], [9.67, 1.63, 4.45]], "Te": [[10.48, 6.29, 4.19], [6.75, 9.66, 4.86], [2.72, 0.43, 2.37], [6.64, 6.26, 6.06], [5.71, 0.81, 0.16], [11.07, 0.49, 6.49], [6.79, 4.96, 3.08], [3.19, 7.01, 6.8], [9.93, 3.41, 6.57], [5.02, 9.73, 8.28], [0.71, 3.05, 10.56], [1.08, 9.41, 3.86], [4.68, 6.94, 11.3], [1.08, 8.04, 9.33], [9.68, 10.11, 1.91], [7.63, 0.28, 8.93], [0.17, 2.93, 3.22], [0.05, 11.25, 9.96], [10.4, 5.61, 8.74], [1.13, 6.3, 0.82], [3.31, 1.3, 9.53], [8.77, 8.64, 10.08], [5.33, 3.94, 8.95]]}}, "density": {"method": "The volume that VASP's r²SCAN+rVV10 gave after the learned potential's quench.", "known_error": "It was 4% from the measured density (root mean square) in 45 oxide glasses and dense films.", "g_per_cm3": 5.41}, "thermal_conductivity": {"method": "Calculated by the harmonic theory of Allen and Feldman, in r²SCAN+rVV10 without spin, by our plane-wave PAW DFT code. That relaxed the cell's atoms again at its volume, to 0.003 eV/Å, and found its force constants by perturbation theory, at 500 eV and Γ. They were interpolated to 4×4×4 wavevectors, with the long-ranged forces of the Born charges. A mode's diffusivity sums its couplings to the others by the heat flux, and we gave that sum's delta function a Gaussian's standard deviation of 0.94 meV, which is four spacings of the lower half of the modes. The modes have Bose–Einstein statistics, and the structure is frozen at every temperature. Anharmonicity, the long free paths of sound waves, any electrons' heat and a film's interfaces are left out.", "known_error": "It usually reads low, and it failed its check on films. For about 55 bulk oxide glasses at room temperature, it gave a median 0.8 of the measured value, and 0.65 to 1.1 for eight in ten. About a quarter of those were measured as diffusivities, which we multiplied by our own heat capacities. For 19 oxide and nitride films the median was 0.8 too, but that range was 0.5 to 1.6, and it predicted the changes between one laboratory's films no better than assuming none. In–Zn and In–Ga–Zn oxides read 0.45 to 0.75, and no oxide of Hf or Zr could be checked. Other temperatures are nearly unchecked, and the cold values can be much lower still, as Si₃N₄'s was at 100 K.", "cautions": ["Some of these results are doubtful; see the notes after them."], "at_300_k_w_per_m_k": 0.643, "along_x_y_and_z_at_300_k_w_per_m_k": [0.585, 0.621, 0.721], "by_temperature_w_per_m_k": {"100 K": 0.346, "150 K": 0.461, "200 K": 0.542, "250 K": 0.6, "300 K": 0.643, "400 K": 0.697, "500 K": 0.728, "600 K": 0.746}, "notes_on_the_results": {"cautions": ["In this cell, some interpolated modes away from Γ are imaginary, and are left out."]}}, "dielectric_response": {"method": "Perturbation theory in r²SCAN+rVV10 by our DFT code, on a shifted 2×2×2 mesh, with the ions' part from the harmonic modes at Γ. One soft mode can dominate that part in a cell.", "known_error": "These weren't themselves checked against measurements. In 356 oxide cells both constants were a median 2% above those of a method in VASP, whose static constant erred by about 25% against measured oxides. That one was 1.6 to 1.8 times too high for five of nine films with much La or Zr, and only 0.4 to 0.6 of the four highest measured constants, those of Nb₂O₅, SrTa₂O₆, LaLuO₃ and a bismuth borate.", "electronic_dielectric_constant": 4.85, "static_dielectric_constant": 31.2, "mean_born_charges_e": {"Nb": 6.61, "O": -2.41, "Te": 4.57}}, "run_times": ["r²SCAN+rVV10 relaxation, perturbation theory with a field and Allen–Feldman sums in our DFT code (104 atoms): 781 s on 16 vCPUs (AMD EPYC)."]}